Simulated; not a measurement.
{"formula": "VNiRh6", "space_group": "I4/mmm", "property": "Bader charges", "method": {"name": "r²SCAN, with Bader's analysis of the density", "program": "our DFT code", "known_error": "In our tests on over 100 crystals, our DFT code's and VASP's mean charges of an element differed by 0.01 e in the median, and by about 0.3 e at most, in perchlorates, where our DFT code's match a calculation with all the electrons."}, "notes": ["Sites are numbered by element in the order of the structure's list, and are given only where an element's atoms differ by 0.05 e or more.", "A Bader charge is not an oxidation state: in a salt it's usually smaller, and in an alloy it also counts how the atoms share the space.", "Our own script averages the atoms' charges, and gives any maximum of the density on a bond between two like atoms of a non-metal or metalloid to those atoms.", "Electrons between the atoms, as in an electride, count as an atom's unless the density has a maximum there."], "values": {"mean_charges_e": {"V": 1.29, "Ni": -0.08, "Rh": -0.2}, "charges_of_unlike_sites_e": {"Rh1": -0.03, "Rh2": -0.29}, "mean_basin_volumes_Å3": {"V": 8.9, "Ni": 10.9, "Rh": 14.3}}, "structure": {"cell": {"a": 3.774, "c": 14.816}, "sites": [["V", "2a", 0, 0, 0], ["Ni", "2b", 0, 0, 0.5], ["Rh", "4e", 0, 0, 0.2546], ["Rh", "8g", 0, 0.5, 0.1184]], "relaxed_in": "r²SCAN", "starting_structure": "a calculated one from the Alexandria database"}, "ground_state": {"method": "r²SCAN", "program": "our DFT code", "energy_above_hull_meV_per_atom": 27, "magnetic_order": "none"}, "run_times": {"this_property": ["Our DFT code, r²SCAN single point with Bader charges (8 atoms, 972 k-points): 30 s on 4 vCPUs (AMD EPYC)."]}}